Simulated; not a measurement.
{"formula": "RbNiNpSe3", "space_group": "P2_1/m", "property": "relaxed structure and formation energy", "method": {"name": "r²SCAN+rVV10", "program": "dft", "known_error": "On compounds of Pa to Cm in our tests, with or without rVV10, it missed over 50 measured formation enthalpies by 0.07 to 0.08 eV per atom and 147 volumes by 2.2% on average."}, "notes": ["A learned potential took the relaxation's first steps, and DFT finished it. No distortion of lower symmetry was looked for, except any that an order of spins or orbitals brings, so the crystal may be unstable against one.", "The values with spin–orbit coupling rest on a further run, with no atom moved and the spins started along c. All the others leave it out. With Pa to Cm we haven't tested the coupling's effect on the formation energy against measurement, and it can differ much between functionals and between programs.", "The hull is built from a list of measured and predicted phases of these elements, in the same method. Most of those were relaxed by a learned potential and then loosely by DFT, which in a few left the potential's cell as it was.", "In our tests the cohesive energies of 22 transition metals missed by 0.4 eV per atom on average, and a compound carries its elements' errors in proportion.", "In our tests the cohesive energies of Th to Cm missed by up to 1 eV per atom.", "The states at the Fermi level are averaged over about 0.1 eV.", "A label such as Se1 counts that element's sites, in the structure's order.", "The formation energy is relative to bcc Rb, ferromagnetic fcc Ni, α-Np and trigonal Se.", "Our list of phases has no other structure of this formula, so none was compared.", "A partly filled 5f shell has several states in r²SCAN, and a calculation can end in one that is up to 0.1 eV per atom above the lowest, with another gap and another ranking of the magnetic orders.", "The moments on neptunium are the spins alone, without the orbital moment, which opposes the spin and is usually as large or larger. The real moments on neptunium, and their order, may be quite different, or they may vanish.", "Neptunium has no stable isotope, so this crystal is radioactive.", "Without a U, r²SCAN+rVV10 can turn an insulating sulfide or selenide with moments into a metal, as r²SCAN did GaV₄S₈ in our tests, though most such metals had no gap in HSE06 either.", "r²SCAN+rVV10 can give a metal moments that are too large, or that the real one lacks, and can choose the wrong order."], "caution": "Some of these results are doubtful; see the notes after them.", "values": {"formation_energy_eV_per_atom": -1.286, "energy_above_hull_meV_per_atom": 30, "cohesive_energy_eV_per_atom": 4.41, "band_gap_eV": 0.0, "states_at_fermi_level_per_eV_per_atom": 0.27, "unenhanced_sommerfeld_coefficient_mJ_per_K2_per_mol_of_atoms": 0.63, "density_g_per_cm3": 5.93, "volume_Å3_per_atom": 28.83, "magnetic_order": "antiferromagnetic", "kind_of_order_is_decided_in_this_method": false, "net_moment_μB_per_formula_unit": 0.0, "formation_energy_with_spin_orbit_eV_per_atom": -1.268, "band_gap_with_spin_orbit_eV": 0.0, "states_at_fermi_level_with_spin_orbit_per_eV_per_atom": 0.31, "dimensions_of_bonding": 3, "is_polar": false, "nearest_neighbours_Å": {"Ni–Se": 2.38, "Np–Se": 2.84, "Rb–Se": 3.43}, "neighbours": {"Rb": "7 Se at 3.43 to 3.50 Å", "Ni": "4 Se (1 at 2.38, 1 at 2.42 and 2 at 2.43 Å) and 2 Ni at 2.76 Å [NiSe₄ tetrahedron, angles 106 to 115°]", "Np": "6 Se at 2.84 to 2.91 Å [NpSe₆ octahedron, angles 87 to 94°]", "Se1": "1 Ni at 2.42 Å, 2 Np at 2.85 Å and 3 Rb (2 at 3.47 and 1 at 3.50 Å)", "Se2": "3 Np (2 at 2.89 and 1 at 2.91 Å) and 2 Rb at 3.43 Å", "Se3": "3 Ni (1 at 2.38 and 2 at 2.43 Å), 1 Np at 2.84 Å and 2 Rb at 3.48 Å"}, "shortest_distances_of_other_pairs_Å": {"Ni–Np": 3.43, "Rb–Ni": 3.85}, "lowest_mixture_of_other_formulas": [{"formula": "RbNpSe2", "space_group": "R-3m", "share_of_atoms": 0.667, "formation_energy_eV_per_atom": -1.794, "structure_is_from": "Alexandria"}, {"formula": "NiSe", "space_group": "P6_3/mmc", "share_of_atoms": 0.333, "formation_energy_eV_per_atom": -0.36, "structure_is_from": "the Materials Project"}], "energy_above_that_mixture_meV_per_atom": 30}, "structure": {"cell": {"a": 9.378, "b": 4.092, "c": 9.511, "beta": 108.59}, "sites": [["Rb", "2e", 0.1982, 0.25, 0.2371], ["Ni", "2e", 0.0785, 0.25, 0.5883], ["Np", "2e", 0.6751, 0.25, 0.1578], ["Se", "2e", 0.1171, 0.25, 0.8519], ["Se", "2e", 0.5401, 0.25, 0.8364], ["Se", "2e", 0.8135, 0.25, 0.471]], "relaxed_in": "r²SCAN+rVV10", "before_relaxation": {"source": "a calculated one from the Alexandria database", "space_group": "P2_1/m", "cell": {"a": 9.426, "b": 4.069, "c": 9.708, "beta": 111.13}, "sites": [["Rb", "2e", 0.2067, 0.25, 0.2443], ["Ni", "2e", 0.0806, 0.25, 0.5898], ["Np", "2e", 0.6816, 0.25, 0.16], ["Se", "2e", 0.1199, 0.25, 0.8524], ["Se", "2e", 0.5338, 0.25, 0.8436], ["Se", "2e", 0.8107, 0.25, 0.4655]]}}, "notes_on_the_results": {"notes": ["Through its 4 Se, Ni shares edges with 2 Ni and 2 Np, and corners with 2 Ni (Ni–Se–Ni 115°) and 1 Np. Through its 6 Se, Np shares edges with 2 Ni and 4 Np, and a corner with 1 Ni. That count leaves out Rb.", "The magnetic order is undecided, since the lowest states are too close to rank with confidence.", "It has no gap, as the valence and conduction bands overlap, by at least 0.54 eV. r²SCAN puts the filled 5f levels of neptunium too high and the empty ones too low, which can close a gap.", "With spin–orbit coupling it has no gap, as the valence and conduction bands overlap by at least 0.49 eV. Without it there is none, as they overlap by at least 0.54 eV. The two overlaps come from different k-points, so a change in them needn't all be the coupling's."]}, "run_times": {"relaxation_and_ground_state": ["The learned potential PET-OMat, first guess at the structure, which DFT may not use (12 atoms): 10 s on 4 vCPUs (AMD EPYC).", "r²SCAN+rVV10 single point (12 atoms, 32 k-points, spin-polarised): 6.1 min on 4 vCPUs (Intel Xeon).", "r²SCAN+rVV10 single point, 29 runs (spin-polarised): from 29 s (12 atoms, 120 k-points, light settings) to 21 min (24 atoms, 144 k-points) on 16 vCPUs, summing to 98 min.", "r²SCAN+rVV10 single point, 3 runs (spin-polarised): from 8.0 min (12 atoms, 294 k-points) to 11 min (24 atoms, 72 k-points, light settings) on 32 vCPUs (Intel Xeon), summing to 29 min.", "r²SCAN+rVV10 relaxation, 4 runs (spin-polarised): from 11 min (12 atoms, 120 k-points, 6 steps) to 23 min (24 atoms, 60 k-points, 6 steps) on 16 vCPUs (Intel Xeon), summing to 65 min.", "r²SCAN+rVV10 single point, with its SCF unconverged, 2 runs (24 atoms, 72 k-points, spin-polarised, light settings): 5.3 to 11 min each on 16 vCPUs.", "r²SCAN+rVV10 single point with band energies, 2 runs (24 atoms, 144 k-points, spin-polarised): 13 min (bands at 21 k-points) and 25 min (bands at 114 k-points) on 32 vCPUs (Intel Xeon).", "r²SCAN+rVV10 single point with density of states (24 atoms, 36 k-points, 288-point k-mesh for the density of states, spin-polarised): 4.9 min on 16 vCPUs (Intel Xeon).", "r²SCAN+rVV10+SOC single point with density of states (24 atoms, 36 k-points, 288-point k-mesh for the density of states): 50 min on 16 vCPUs (AMD EPYC).", "r²SCAN+rVV10+SOC single point with band energies (24 atoms, 36 k-points, bands at 13 k-points): 66 min on 16 vCPUs (Intel Xeon).", "Together these used 116 vCPU-hours."]}}